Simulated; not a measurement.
{"formula": "KYbSiS4", "space_group": "P2_1", "property": "the band gap in the modified Becke–Johnson potential, a semilocal stand-in for a hybrid", "method": {"name": "the mBJ potential, starting from the crystal as relaxed in r²SCAN", "program": "VASP 6.6.1", "in_general": "Tran and Blaha's potential (2009) is made for gaps. It is self-consistent on the ground state's structure and magnetic order, without spin–orbit coupling. In our tests against measured gaps, it erred by 0.2 eV without bias for 29 common s–p semiconductors, where r²SCAN was 0.55 too low. mBJ averaged 0.7 too low for wide-gap insulators, 0.4 for empty d shells and 1.3 for copper(I). Open d shells can be far off. VASP gives the potential and its levels, and our own scripts find the band edges."}, "values": {"band_gap_in_mBJ_in_eV": null, "excess_of_the_least_direct_gap_over_the_band_gap_in_mBJ_in_eV": null}, "structure": {"cell": {"a": 6.398, "b": 6.619, "c": 8.54, "beta": 107.35}, "sites": [["K", "2a", 0.2347, 0, 0.4359], ["Yb", "2a", 0.2658, 0.97, 0.947], ["Si", "2a", 0.2797, 0.5182, 0.1737], ["S", "2a", 0.0735, 0.5758, 0.9329], ["S", "2a", 0.0827, 0.5195, 0.3313], ["S", "2a", 0.4779, 0.2479, 0.7804], ["S", "2a", 0.4717, 0.2515, 0.1973]], "relaxed_in": "r²SCAN", "starting_structure": "a measured one from the Crystallography Open Database"}, "notes_on_the_results": {"notes": ["Band gap in mBJ, by VASP, on the structure and in the magnetic order that r²SCAN gave: not settled, since the electrons did not reach self-consistency. VASP's last run ended with a residual of 0.169 in the density, where under 0.02 is needed."]}, "run_times": {"this_calculation": ["VASP, mBJ ground state and band-edge search, including its r²SCAN start, with its SCF unconverged, 2 runs (28 atoms, 36 k-points, spin-polarised): 8.1 to 8.7 h each on 16 vCPUs (Intel Xeon)."]}}